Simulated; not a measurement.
{"material": "amorphous SiO₂/largely crystalline HfO₂ with an oxide layer of 75% P and 25% In", "family": "dipole layers between amorphous silica and largely crystalline hafnia", "design": {"dopant": "P", "codopant": "In", "share": 25}, "added_cations_1e14_per_cm2": {"In": 1.81, "P": 5.44}, "method": "Learned potentials made this structure. NEP89 quenched the two films, and PET-MAD relaxed them, and then, with every mass set to 25 u, melted the middle of the stack at 5000 K, held it at 3200 K for 4.5 ps, cooled it to 1400 K in 9 ps and then to 100 K, and relaxed it. r²SCAN at 500 eV (PAW, Γ point, dipole correction) then relaxed it for up to 12 steps, towards 0.12 eV/Å. Atoms tagged 0 stayed where the potentials put them, and those tagged 2 moved as one body. The undoped stacks' and crystalline oxides' values were calculated beforehand in the DFT code, with the same PAW files. A threshold shift is the vacuum step of a blank, which is the same stack with a layer of HfO₂, less this stack's. In trials with P alone, no chain of bonds joined the silica to the hafnia in 3 of 16 cells. The shift of such a cell is that of two separate faces with the oxide between them, and not of a bonded gate stack.", "check_against_measurements": "This method missed its check: for six elements, differences between mean shifts were 0.32 V off, where 0.25 was allowed and predicting no change gives 0.44. That supports a large change's direction, and not its size. The other quantities are unchecked. No measured shift was compared for In. No measured shift was compared for P.", "limits": "There is no silicon channel, gate metal or fixed charge, and the layer was put at the interface by hand. The potentials have no explicit long-range electrostatics. PET-MAD's energies favour large dipoles more than r²SCAN's do, so it probably exaggerates differences between layers. The slab's free faces can set its gap. The melt's height is fixed by an assumed volume for each oxide, which the added thickness mostly repeats.", "note": "This is one small glass. Its step scatters from glass to glass by 0.6 to 1.2 V, depending on the layer, so only the mean of many is a prediction. A state's shares are as the DFT code divides it among the atoms, and another division would give other shares.", "zero_of_the_shifts": "The blank only adds HfO₂ to HfO₂, which should shift nothing, yet its vacuum step lies 0.26 ± 0.05 V from that of the stack with no layer, for an unknown cause. So the zero of these shifts is unsure by about that much, and those from the blank were mostly more negative than the measured ones.", "threshold_shift_of_all_cells_V": {"mean": -0.354, "standard_error": 0.098, "cells": 124, "mean_from_the_stack_with_no_layer": -0.081}, "left_out_of_the_mean_because": "the gap was under 0.2 eV", "r2SCAN": {"vacuum_step_hafnia_less_silica_eV": 0.233, "slab_gap_eV": 0.006, "highest_filled_state_shares": {"O": 0.39, "Si": 0.0, "Hf": 0.0, "P": 0.02, "In": 0.59}, "lowest_empty_state_shares": {"O": 0.95, "Si": 0.0, "Hf": 0.03, "P": 0.01, "In": 0.01}, "threshold_shift_V": -2.088, "largest_force_left_eV_per_angstrom": 0.239, "dopants": {"In": {"effective_coordination_number": 3.69, "oxygen_bond_angstrom": 2.183, "share_of_its_oxygens_on_Si": 0.12, "share_of_its_oxygens_on_Hf": 0.62}, "P": {"effective_coordination_number": 3.83, "oxygen_bond_angstrom": 1.541, "share_of_its_oxygens_on_Si": 0.1, "share_of_its_oxygens_on_Hf": 0.57}}, "Si_O_Si_bridges": 47, "oxygens_on_one_Si": 2, "O_O_bonds": 0}, "structure_from_the_learned_potentials": {"cell_angstrom": [10.5, 10.5, 30.0], "elements": "O O O O O O O O O O Si O O Si O Si O Si Si Si O O Si O Si Si O O O O O O O O O Si Si Si Si O O O O Si Si Si Si O O O O O O Si O Si Si Si O Si Si O O O Si O O O O O O O Hf O O Hf O O O Hf Hf O Hf O Hf Hf Hf Hf O Hf O O Hf O O O Hf Hf Hf O O O O O O O O O O O O Hf Hf O Hf Hf O O O Hf O O Hf O O O O O Hf O O O O O O Hf O O Hf O O O O Hf P O O O O O O P O O O P O O O O In O P In P O O O O P", "tags": "00000010100110011001011100111000000101111111001101010010101110101011111111121122221111221121212211222221111222121122121111112121212212212211222211111111111111111111111111", "positions_angstrom": [[5.554, 1.892, 6.161], [6.562, 4.452, 5.653], [10.26, 9.547, 7.598], [0.335, 1.472, 8.717], [4.855, 10.169, 7.525], [3.696, 0.195, 5.185], [8.016, 6.813, 11.883], [0.95, 10.071, 5.272], [0.038, 7.756, 12.513], [6.982, 8.707, 7.626], [5.445, 3.518, 6.455], [6.888, 6.096, 19.419], [4.979, 8.663, 12.345], [2.313, 3.588, 6.089], [0.058, 5.784, 7.864], [3.351, 7.83, 9.446], [2.854, 7.151, 13.153], [0.138, 5.9, 6.25], [1.889, 1.726, 8.321], [4.236, 7.219, 12.246], [4.656, 7.613, 8.431], [1.952, 7.22, 8.897], [1.456, 8.008, 13.293], [8.015, 3.707, 9.477], [2.177, 0.62, 5.645], [10.296, 10.442, 8.927], [7.51, 4.279, 11.994], [3.251, 9.434, 9.837], [7.81, 1.814, 11.363], [8.821, 9.131, 5.568], [3.919, 3.954, 5.997], [5.776, 3.847, 8.045], [0.394, 7.495, 5.9], [2.238, 0.575, 7.253], [6.264, 9.827, 5.385], [5.734, 9.758, 11.424], [7.304, 8.705, 6.013], [3.31, 0.472, 10.49], [0.723, 6.204, 9.261], [10.214, 5.326, 12.308], [8.819, 0.074, 9.656], [6.385, 5.633, 10.081], [3.666, 6.975, 10.76], [0.586, 4.247, 11.497], [7.601, 5.665, 6.095], [6.919, 4.729, 8.849], [8.465, 0.347, 11.236], [7.266, 9.977, 11.92], [7.612, 5.646, 7.718], [0.296, 3.106, 14.377], [9.173, 5.46, 5.649], [9.869, 0.223, 12.081], [2.057, 3.175, 7.636], [10.387, 9.056, 6.056], [0.643, 9.674, 10.093], [5.102, 0.3, 6.041], [6.796, 5.726, 11.668], [5.566, 8.991, 8.391], [1.234, 4.925, 10.164], [0.863, 10.294, 11.603], [8.342, 3.272, 10.999], [7.103, 7.134, 5.558], [5.429, 6.126, 12.446], [1.957, 2.213, 5.222], [9.628, 6.714, 11.716], [1.336, 4.87, 5.739], [5.972, 9.302, 9.897], [1.152, 8.463, 17.169], [9.967, 3.145, 11.123], [10.013, 6.855, 10.137], [3.146, 1.597, 9.338], [4.71, 0.539, 11.31], [3.203, 0.297, 20.696], [1.376, 9.759, 20.813], [8.422, 7.221, 21.218], [1.401, 7.251, 23.283], [3.32, 1.573, 19.086], [9.435, 4.966, 18.892], [8.401, 5.886, 24.759], [10.151, 4.586, 24.388], [4.903, 2.002, 23.286], [4.903, 5.883, 24.755], [8.724, 3.161, 19.545], [4.813, 1.718, 21.268], [1.409, 8.481, 19.215], [8.571, 6.672, 17.981], [6.649, 9.835, 24.385], [6.654, 4.59, 24.386], [8.421, 4.5, 21.122], [6.466, 0.899, 20.44], [6.65, 8.362, 22.993], [1.796, 1.861, 21.214], [1.4, 2.001, 23.287], [2.652, 6.742, 18.851], [1.4, 8.691, 24.808], [8.399, 0.633, 24.762], [4.239, 0.403, 17.696], [10.01, 5.937, 20.668], [10.149, 9.837, 24.386], [3.152, 3.112, 23.001], [10.151, 3.112, 23.0], [8.398, 8.692, 24.805], [4.904, 3.443, 24.812], [5.056, 9.504, 16.354], [1.374, 7.193, 21.148], [4.966, 6.873, 21.136], [4.092, 4.365, 20.29], [4.898, 0.633, 24.758], [10.151, 8.362, 22.996], [3.151, 8.364, 22.996], [5.162, 9.726, 20.619], [8.4, 7.25, 23.28], [2.232, 3.178, 19.686], [7.696, 8.316, 18.402], [4.9, 7.251, 23.281], [3.152, 4.586, 24.388], [1.328, 4.739, 20.608], [1.402, 5.882, 24.756], [6.72, 3.127, 19.71], [6.576, 8.172, 20.026], [5.175, 7.891, 18.292], [0.3, 2.377, 19.113], [3.007, 5.649, 17.188], [7.457, 5.278, 16.904], [8.402, 3.443, 24.812], [8.51, 1.713, 21.051], [10.148, 5.834, 22.8], [7.769, 9.774, 20.592], [8.401, 2.0, 23.287], [5.913, 0.73, 18.518], [1.4, 3.44, 24.815], [3.143, 0.585, 22.801], [6.462, 5.052, 14.656], [3.151, 5.835, 22.801], [10.147, 0.584, 22.802], [3.102, 6.015, 20.704], [4.9, 8.691, 24.809], [6.648, 0.585, 22.801], [6.366, 4.849, 20.753], [10.193, 7.348, 19.151], [1.398, 0.632, 24.76], [6.653, 5.835, 22.798], [6.654, 3.113, 22.998], [3.149, 9.838, 24.386], [3.783, 2.43, 14.802], [1.754, 9.449, 12.654], [1.317, 6.105, 16.187], [2.848, 3.807, 14.82], [9.62, 7.245, 16.266], [5.024, 2.608, 14.023], [4.942, 5.074, 16.686], [0.619, 7.474, 16.172], [6.164, 7.214, 16.013], [8.834, 1.692, 18.009], [0.655, 1.229, 16.816], [10.338, 1.257, 18.038], [1.813, 3.7, 12.45], [10.396, 10.372, 18.805], [3.893, 1.782, 16.144], [3.084, 9.631, 18.831], [9.758, 10.388, 20.816], [2.428, 3.963, 17.878], [5.003, 8.047, 16.799], [7.327, 2.946, 14.664], [1.672, 3.116, 13.921], [3.722, 7.419, 16.28], [2.559, 1.769, 13.938], [1.992, 0.925, 11.348], [0.988, 8.13, 14.805], [6.24, 5.588, 16.043]]}, "structure_after_r2SCAN": {"cell_angstrom": [10.5, 10.5, 30.0], "elements": "O O O O O O O O O O Si O O Si O Si O Si Si Si O O Si O Si Si O O O O O O O O O Si Si Si Si O O O O Si Si Si Si O O O O O O Si O Si Si Si O Si Si O O O Si O O O O O O O Hf O O Hf O O O Hf Hf O Hf O Hf Hf Hf Hf O Hf O O Hf O O O Hf Hf Hf O O O O O O O O O O O O Hf Hf O Hf Hf O O O Hf O O Hf O O O O O Hf O O O O O O Hf O O Hf O O O O Hf P O O O O O O P O O O P O O O O In O P In P O O O O P", "tags": "00000010100110011001011100111000000101111111001101010010101110101011111111121122221111221121212211222221111222121122121111112121212212212211222211111111111111111111111111", "positions_angstrom": [[5.554, 1.892, 6.161], [6.562, 4.452, 5.653], [10.26, 9.547, 7.598], [0.335, 1.472, 8.717], [4.855, 10.169, 7.525], [3.696, 0.195, 5.185], [8.158, 6.724, 11.926], [0.95, 10.071, 5.272], [0.105, 7.442, 12.961], [6.982, 8.707, 7.626], [5.445, 3.518, 6.455], [7.581, 6.461, 19.586], [5.016, 8.623, 12.351], [2.313, 3.588, 6.089], [0.058, 5.784, 7.864], [3.382, 7.797, 9.475], [2.984, 7.033, 13.235], [0.138, 5.9, 6.25], [1.889, 1.726, 8.321], [4.313, 7.16, 12.273], [4.656, 7.613, 8.431], [2.015, 7.144, 8.9], [1.605, 7.918, 13.396], [7.998, 3.679, 9.482], [2.177, 0.62, 5.645], [10.296, 10.442, 8.927], [7.558, 4.215, 12.012], [3.27, 9.403, 9.851], [7.852, 1.763, 11.405], [8.821, 9.131, 5.568], [3.919, 3.954, 5.997], [5.776, 3.847, 8.045], [0.394, 7.495, 5.9], [2.238, 0.575, 7.253], [6.264, 9.827, 5.385], [5.746, 9.73, 11.426], [7.304, 8.705, 6.013], [3.309, 0.43, 10.515], [0.776, 6.155, 9.273], [10.288, 5.116, 12.286], [8.829, 0.058, 9.67], [6.459, 5.641, 10.104], [3.72, 6.943, 10.791], [0.664, 4.085, 11.422], [7.601, 5.665, 6.095], [6.919, 4.729, 8.849], [8.486, 0.28, 11.258], [7.274, 9.931, 11.929], [7.612, 5.646, 7.718], [0.501, 2.598, 14.161], [9.173, 5.46, 5.649], [9.891, 0.061, 12.08], [2.057, 3.175, 7.636], [10.387, 9.056, 6.056], [0.675, 9.649, 10.027], [5.102, 0.3, 6.041], [6.898, 5.712, 11.68], [5.566, 8.991, 8.391], [1.26, 4.807, 10.091], [0.881, 10.18, 11.555], [8.385, 3.202, 10.974], [7.103, 7.134, 5.558], [5.534, 6.085, 12.475], [1.957, 2.213, 5.222], [9.78, 6.593, 11.87], [1.336, 4.87, 5.739], [5.986, 9.294, 9.895], [1.782, 8.874, 17.281], [10.007, 3.021, 11.037], [10.236, 6.87, 10.318], [3.105, 1.57, 9.382], [4.719, 0.511, 11.323], [3.922, 0.706, 20.872], [2.067, 10.153, 20.971], [9.087, 7.623, 21.357], [2.094, 7.654, 23.457], [3.979, 1.973, 19.228], [10.13, 5.373, 19.061], [9.093, 6.288, 24.933], [10.844, 4.989, 24.562], [5.596, 2.405, 23.46], [5.596, 6.285, 24.93], [9.434, 3.566, 19.748], [5.492, 2.118, 21.408], [2.076, 8.904, 19.343], [9.212, 7.009, 18.194], [7.342, 10.237, 24.559], [7.346, 4.992, 24.56], [9.138, 4.906, 21.3], [7.151, 1.331, 20.591], [7.342, 8.765, 23.168], [2.501, 2.269, 21.352], [2.093, 2.403, 23.462], [3.343, 7.194, 19.035], [2.092, 9.094, 24.982], [9.092, 1.036, 24.937], [4.858, 0.826, 17.824], [10.756, 6.346, 20.85], [10.842, 10.239, 24.56], [3.844, 3.514, 23.176], [10.844, 3.515, 23.174], [9.09, 9.094, 24.98], [5.597, 3.845, 24.987], [5.756, 9.92, 16.516], [2.069, 7.616, 21.306], [5.683, 7.272, 21.293], [4.767, 4.78, 20.451], [5.59, 1.036, 24.932], [10.844, 8.764, 23.17], [3.844, 8.766, 23.17], [5.862, 10.116, 20.774], [9.093, 7.653, 23.455], [2.99, 3.619, 19.84], [8.376, 8.722, 18.626], [5.593, 7.653, 23.456], [3.845, 4.989, 24.562], [2.034, 5.168, 20.756], [2.094, 6.284, 24.931], [7.432, 3.516, 19.922], [7.257, 8.563, 20.274], [5.926, 8.195, 18.376], [1.003, 2.795, 19.287], [3.67, 6.116, 17.387], [8.088, 5.725, 16.972], [9.094, 3.846, 24.987], [9.21, 2.094, 21.214], [10.841, 6.236, 22.975], [8.475, 10.174, 20.745], [9.094, 2.402, 23.462], [6.517, 1.161, 18.684], [2.093, 3.843, 24.99], [3.836, 0.987, 22.976], [7.062, 5.464, 14.717], [3.844, 6.238, 22.976], [10.839, 0.987, 22.977], [3.804, 6.444, 20.901], [5.593, 9.093, 24.983], [7.341, 0.987, 22.976], [7.075, 5.249, 20.973], [10.859, 7.763, 19.322], [2.09, 1.034, 24.934], [7.345, 6.237, 22.972], [7.346, 3.516, 23.173], [3.842, 10.24, 24.56], [4.006, 2.585, 14.772], [1.78, 9.161, 12.405], [1.987, 6.511, 16.351], [2.859, 3.752, 14.735], [10.246, 7.569, 16.487], [5.217, 3.017, 14.014], [5.571, 5.485, 16.743], [1.229, 7.851, 16.327], [6.776, 7.623, 16.028], [9.514, 2.086, 18.218], [1.312, 1.672, 16.99], [11.017, 1.68, 18.23], [1.934, 3.54, 12.329], [11.115, 10.79, 18.984], [4.269, 1.981, 16.11], [3.788, 10.025, 18.965], [10.464, 10.778, 21.021], [3.139, 4.398, 18.02], [5.672, 8.458, 16.906], [7.365, 3.353, 14.423], [1.866, 2.879, 13.776], [4.358, 7.875, 16.419], [2.994, 1.712, 13.837], [2.001, 0.839, 11.42], [1.466, 8.458, 14.899], [6.868, 6.02, 16.127]]}, "run_times": ["melt and quench of 2 cells with the learned potential PET-MAD, 64 runs (170 atoms): 2,141 to 4,055 s each on 4 vCPUs (AMD EPYC, Intel Xeon).", "r²SCAN relaxation, 128 runs (170 atoms): 120 to 1,456 s each on 16 vCPUs (AMD EPYC, Intel Xeon).", "HSE06 single point, 4 runs (170 atoms): 403 to 1,291 s each on 16 vCPUs (AMD EPYC, Intel Xeon)."]}